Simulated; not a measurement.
{"formula": "YAlO3", "space_group": "Pnma", "property": "point defect", "of": {"defect": "interstitial Al"}, "method": {"name": "HSE06 supercell at one k-point, with the atoms relaxed from where r²SCAN left them after a search in PBEsol, and corrected for its size, with r²SCAN's changes of energy in a larger supercell of 200 atoms", "program": "VASP 6.6.1, with our DFT code for the band gap and the permittivities, and pydefect 0.10.1 for the correction", "known_error": "This sort of defect wasn't checked systematically, but donors' levels deeper than 0.1 eV were 0.3 eV from measured ones on average, and anion vacancies' 0.5 eV; those tests had no larger supercell and no relaxation in the hybrid."}, "notes": ["Charges from +3 to +1 were calculated, in a supercell of 80 atoms whose images lie 10.4 Å apart. There, at one mean-value k-point, away from Γ, VASP relaxed 17 defect structures with PBEsol, and then, with r²SCAN, the best at each charge that the defect held. A relaxation stops, often at its first step in the second functional, once it is predicted to gain under 4 meV more in the first or 8 meV in the second, and that gain is counted. One that runs out of steps may have up to 50 meV left. The size correction (after Kumagai and Oba) uses a static permittivity of 16.2 to 17.6 by axis.", "Each charge's spin was chosen at a k-point that splits degenerate levels, and in PBEsol unless another came close there, so a higher one may be the true one. Only its likeliest places were calculated, so a lower one may have been missed. Only the nearest neighbours are listed, so longer bonds may be left out.", "The remaining notes are on the crystal's structure and ground state.", "The gap in r²SCAN is typically 20 to 30% too narrow, by our tests."], "caution": "Some of these results are doubtful; see the notes after them.", "values": {"host_band_gap_eV": 7.43, "stable_charges": [3, 2, 1, 0], "further_charges_may_be_stable": true, "transition_levels": [{"charges": "+3/+2", "above_valence_band_eV": 4.72, "below_conduction_band_eV": 2.71}, {"charges": "+2/+1", "above_valence_band_eV": 4.81, "below_conduction_band_eV": 2.62}, {"charges": "+1/0", "above_valence_band_eV": null, "below_conduction_band_eV": null}], "capture_of_a_carrier": {"charge_before": 2, "captures": "hole", "zero_phonon_line_eV": 4.72, "relaxation_energy_eV": 1.95, "mean_phonon_energy_meV": null, "huang_rhys_factor": null, "classical_barrier_to_nonradiative_capture_eV": null, "emission_peak_if_radiative_eV": 2.77, "emission_width_at_300_K_eV": 0.85}}, "structure": {"cell": {"a": 5.326, "b": 7.378, "c": 5.18}, "sites": [["Y", "4c", 0.0528, 0.25, 0.4879], ["Al", "4a", 0, 0, 0], ["O", "4c", 0.4783, 0.25, 0.584], ["O", "8d", 0.2066, 0.5443, 0.7063]], "relaxed_in": "r²SCAN", "starting_structure": "a calculated one from the Materials Project"}, "ground_state": {"method": "r²SCAN", "program": "our DFT code", "energy_above_hull_meV_per_atom": 0, "magnetic_order": "none"}, "notes_on_the_results": {"notes": ["VASP then relaxed the perfect cell and three of the defect's structures in HSE06, on the same lattice. The perfect cell's atoms moved by up to 0.02 Å, which gained 0.04 eV, and the defect's structures were given the same moves beforehand. The valence-band top is the perfect cell's highest level, moved by r²SCAN's step from its k-point to the true top. The gap of 7.43 eV is HSE06's by our DFT code on r²SCAN's structure, plus the 0.07 eV by which relaxing widened it at the cell's k-point.", "With r²SCAN, VASP also relaxed the states that are stable or nearly so in a larger supercell, of 200 atoms whose images lie 13.8 Å apart, and corrected them likewise. That changed their energies by +0.06 eV at +3, +0.14 eV at +2 and −0.01 eV at +1. HSE06 wasn't run in that cell, and its energies at those charges are given the same changes. A still larger cell might move a level by up to as much again, either way.", "As the Fermi level rises through the gap, the defect's charge goes from +3 to +2, then +1, then 0. (+3/+2) lies 4.72 eV above the valence-band top and 2.71 eV below the conduction-band bottom. (+2/+1) lies 4.81 eV above the valence-band top and 2.62 eV below the conduction-band bottom. (+1/0) isn't settled: at a charge of 0, its electron might trap itself in so polar a crystal, and no distortion that would trap it was calculated. It isn't known whether the defect can turn negative.", "Counting from the valence-band top, the study from r²SCAN's energies, in HSE06's gap of 7.36 eV on r²SCAN's structure, has (+3/+2) at 4.70 eV; (+2/+1) at 4.89 eV; (+1/0) not settled.", "At a charge of +3, it has 4 O at 1.70 to 1.74 Å. At a charge of +2, with one unpaired electron and 61% of the atoms' spin on one Y, it has 5 O at 1.78 to 2.13 Å, and one Y atom has moved 1.1 Å away from it. At a charge of +1, it has 3 O at 1.78 to 1.87 Å, and one Y atom has moved 1.1 Å away from it.", "The defect's own relaxation in HSE06 gained 0.02 eV at +3, 0.02 eV at +2 and 0.03 eV at +1.", "At a charge of +2 the defect can capture a hole from the valence-band top, which frees 4.72 eV. The atoms then rearrange, by 27.3 amu^½ Å in mass-weighted distance, and give 1.95 eV to phonons, so the emission peaks at 2.77 eV. Of that relaxation, 0.39 eV is the correction for the cell's size, mostly for the ions' polarisation beyond it. The motion and its forces are only those within the cell. An atom moves by 1.5 Å or more, so that distance is too long if a like site lies nearer. By the forces that set off that motion, the phonons' mean energy is 50 meV, and so the Huang–Rhys factor is 39. That makes the band 0.73 eV wide at half its height in the cold, and 0.85 eV at 300 K. The two states' parabolas cross 0.99 eV up, which is the classical barrier to capture without light. Any error in HSE06's gap passes into these energies. One pair of parabolas doesn't describe so long a move, so the phonons' energy, the Huang–Rhys factor and the barrier can't be trusted. In our one test, HSE06 put the emission of C in GaN 0.6 eV too low.", "The charge +2 is stable by only 0.04 eV, which is within this method's error, so it may not be stable at all. HSE06 often makes so wide a gap too narrow, by a few tenths of an eV or, in the widest, by over 2 eV, so levels may lie further from one edge or both than is given, and one just inside the true gap may be missed."]}, "run_times": {"this_property": ["Our DFT code, r²SCAN single point (20 atoms, 54 k-points): 7 s on 4 vCPUs (Intel Xeon 6975P-C).", "Our DFT code, HSE06 single point with band energies (20 atoms, 24 k-points, bands at 6 k-points): 25 s on 16 vCPUs (Intel Xeon 6975P-C).", "Our DFT code, r²SCAN single point with band energies (20 atoms, 96 k-points, bands at 4 k-points): 18 s on 4 vCPUs (Intel Xeon Platinum 8488C).", "Our DFT code, r²SCAN DFPT Γ-point phonons, permittivity and Born charges with their ground state (20 atoms, 54 k-points, further k-points of its own for the field's response): 4 s on one H100 GPU.", "pydefect, finite-size charge corrections, 28 runs: 2 to 3 s each on 4 vCPUs, summing to 65 s.", "Its runs, timed or not, include those on the perfect crystal, and the semilocal search for the defect's structures."]}}